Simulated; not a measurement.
{"molecule": "TeO2Cl", "what": "The cross section and rate for the ionisation of chlorodioxotellurium by electrons, with its polarisability, in the gas", "formula": "ClO2Te", "about": "Each species is calculated as one molecule in vacuum, in its lowest form found. Molecules are chosen to fill series, and some have never been made.", "series": ["The ions of MO2Cl, in the gas", "The ions of TeO2X, in the gas", "The ions of TeOₙCl, in the gas", "The ions of TeO2Clₙ, in the gas"], "method": {"structure": "The lowest form found of the neutral, a doublet, from starts that the learned potential OrbMol-v2 proposed. It was relaxed in ωB97X-D3(BJ), in PySCF.", "cross_section": "The binary-encounter-Bethe (BEB) model of Kim and Rudd (Phys. Rev. A 50, 3954), a formula with no fitted constant, on the binding and kinetic energies of Hartree–Fock orbitals from PySCF 2.15.1. Those are in def2-TZVP. The level with the largest share (68%) of the orbital that ωB97X-D3(BJ)'s ion lacks is moved to ωB97M-V's vertical ionisation energy, as is any that lies above that, and the others keep Hartree–Fock's energies, which are often too deep. The rates depend strongly on those levels, so they're rougher than the peak. It's the total over all the ions that a collision gives, but leaves out excitation followed by autoionisation. Orbitals of like energies are listed together. Atoms beyond Ne have that basis uncontracted, and SBKJC core potentials, after Huo and Kim (Chem. Phys. Lett. 319, 576). Ionisation from those cores is left out.", "on_G₀W₀'s_levels": "The same sum, on ωB97X-D3(BJ)'s orbitals in that basis, with their binding energies from PySCF's G₀W₀ (density-fitted, by analytic continuation), and with no level moved. Each estimates a band of the photoelectron spectrum, without spin–orbit coupling, though beyond about 20 eV a real band often breaks up into satellites. Levels that DFT puts deeper than 40 eV only keep DFT's energies, and are marked so. A level's make-up is Löwdin's, in the free atoms' orbitals. Each spin has levels of its own, which only roughly stand for the ion's multiplets.", "dipole_and_polarisability": "ωB97M-V without its VV10 term, in PySCF, with all electrons in x2c-TZVPPall and diffuse functions. The polarisability is the electronic part alone, from the dipole in small static fields."}, "checks_against_measurements": ["On 13 measured peak cross sections of main-group molecules (etchants, CO2 and halides of Si, Ga, Ge and Sn), BEB on Hartree–Fock's levels is off by a mean of 1.54 Å² (20.6%), and it misses the limits that were set beforehand (20% in values, 50% in their differences, and 85% of those with the right sign). Its mean signed error is -9.8%, and its largest is 3.71 Å². Its differences between related molecules are 38% off, and 10 of the 11 that are clearly not zero have the right sign. On those 13, BEB on G₀W₀'s levels is off by 22.7%, and misses the limits too. On 7 more (alcohols, oxides of nitrogen and C2H2), which are too few to judge, the two are off by 12.5% and 20.6%, or 16.1% and 19.5% with a rough value for SiMe4.", "The rates, and the cross sections away from the peak, aren't checked.", "On 240 measured photoelectron bands up to 20 eV, of 50 small closed-shell molecules with no metal (matched in order), G₀W₀ is off by a mean of 0.24 eV (1.6%) and at most 1.0 eV, which passes the limit of 3% that was set beforehand. On 58 measured first bands of closed shells, many with heavy atoms, G₀W₀ is off by a mean of 0.15 eV (1.3%) and at most 0.5 eV, which passes the limit of 3% that was set beforehand. Radicals' aren't checked.", "On 16 measured polarisabilities (of hydrides, halides, three metallocenes and OsO4), ωB97M-V is off by a mean of 0.31 Å³ (3.6%), which passes the limit of 6% that was set beforehand, as do its trends. It had no case like this one, so this counts as unchecked."], "vertical_ionisation_energy_eV": {"ωB97M-V": 10.69, "PBE0-D3(BJ)": 10.64, "r²SCAN-D4": 10.68, "B2GP-PLYP-D3(BJ)": 10.88, "CCSD(T)": 10.87}, "Hartree–Fock_orbitals_[binding_eV,kinetic_eV,electrons]": [[11.8, 40.4, 2, "moved to the ionisation energy"], [12.7, 46.7, 2], [13.2, 42.2, 2], [13.6, 31.2, 2], [14.4, 46.2, 1], [14.6, 35.0, 2], [15.1, 43.8, 1], [16.1, 45.0, 1], [16.6, 38.9, 1], [17.0, 53.5, 1], [17.4, 45.9, 1], [19.3, 64.3, 1], [22.4, 33.4, 2], [30.5, 16.4, 2], [33.7, 74.8, 1], [34.9, 69.0, 1], [35.3, 61.4, 1], [38.6, 76.2, 1], [560.7, 794.7, 4]], "BEB_cross_section_Å²": {"12 eV": 0.128, "15 eV": 0.785, "20 eV": 2.71, "30 eV": 5.64, "50 eV": 8.31, "70 eV": 9.06, "100 eV": 9.03, "200 eV": 7.39, "500 eV": 4.43, "1000 eV": 2.71}, "its_peak": {"eV": 82, "Å²": 9.14}, "BEB_rate_coefficient_for_Maxwellian_electrons_m³_per_s": {"kT = 2 eV": {"value": 1.2e-16, "with_the_methods'_highest_and_lowest_ionisation_energies": [1.1e-16, 1.2e-16]}, "kT = 3 eV": {"value": 1.2e-15, "with_the_methods'_highest_and_lowest_ionisation_energies": [1.2e-15, 1.2e-15]}, "kT = 5 eV": {"value": 9.3e-15, "with_the_methods'_highest_and_lowest_ionisation_energies": [9.2e-15, 9.4e-15]}, "kT = 10 eV": {"value": 5.5e-14, "with_the_methods'_highest_and_lowest_ionisation_energies": [5.5e-14, 5.5e-14]}}, "on_G₀W₀'s_levels": {"G₀W₀_levels_[binding_eV,kinetic_eV,electrons,make-up]": [[10.9, 50.8, 2, "70% O 2p"], [11.4, 54.5, 2, "80% O 2p"], [12.2, 37.9, 2, "56% Cl 3p, 36% O 2p"], [12.4, 38.8, 1, "59% Cl 3p, 38% O 2p"], [12.6, 32.8, 1, "77% Cl 3p, 21% O 2p"], [12.8, 44.8, 1, "58% O 2p, 39% Cl 3p"], [13.3, 52.6, 1, "71% O 2p, 24% Cl 3p"], [13.4, 38.6, 1, "43% O 2p, 37% Cl 3p"], [13.7, 34.8, 1, "38% O 2p, 29% Cl 3p"], [14.5, 40.2, 1, "52% O 2p, 26% Te 5p"], [14.9, 44.1, 1, "56% O 2p, 20% Te 5p"], [15.1, 34.3, 1, "37% O 2p, 32% Cl 3p"], [15.3, 47.0, 1, "64% O 2p"], [15.7, 50.5, 1, "69% O 2p"], [20.0, 34.6, 2, "44% Te 5s"], [25.9, 18.3, 2, "82% Cl 3s"], [28.8, 76.3, 1, "84% O 2s"], [29.5, 70.8, 1, "76% O 2s"], [30.3, 57.7, 1, "64% O 2s, 24% Te 5s"], [31.7, 68.8, 1, "76% O 2s"], [524.1, 793.9, 4, "100% O 1s", "DFT's"]], "BEB_cross_section_Å²": {"12 eV": 0.121, "15 eV": 1.18, "20 eV": 3.53, "30 eV": 6.83, "50 eV": 9.75, "70 eV": 10.5, "100 eV": 10.3, "200 eV": 8.37, "500 eV": 4.98, "1000 eV": 3.03}, "its_peak": {"eV": 78, "Å²": 10.5}, "BEB_rate_coefficient_for_Maxwellian_electrons_m³_per_s": {"kT = 2 eV": 1.6e-16, "kT = 3 eV": 1.6e-15, "kT = 5 eV": 1.2e-14, "kT = 10 eV": 6.8e-14}, "agreement": "Its first level, at 10.90 eV, is 2% above ωB97M-V's vertical ionisation energy. Its peak is 15% above that on Hartree–Fock's levels, and its rate at kT = 3 eV is 35% above theirs."}, "in_ωB97M-V": {"dipole_moment_D": 3.39, "mean_polarisability_Å³": 9.11}, "atoms_in_ωB97X-D3(BJ)_Å": "Te 0.000 0.000 0.000; O -0.090 1.441 -1.018; O -0.897 0.466 1.626; Cl 2.163 0.064 0.837", "run_times": ["ωB97X-D3(BJ) relaxations of a neutral species, with its vibrations, and its single points in four functionals and with spin–orbit coupling, and its ions at that structure, its Hartree–Fock orbitals and its dipole in small fields, in PySCF (4 atoms): 711 s on 4 vCPUs (Intel Xeon).", "ωB97X-D3(BJ) single points of a neutral and its cation, with the neutral's Hartree–Fock orbitals and G0W0 levels, in PySCF (4 atoms): 59 s on 4 vCPUs (AMD EPYC)."]}